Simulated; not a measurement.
{"formula": "Ba2LaSbO6", "space_group": "C2/m", "property": "elastic stiffness", "method": {"name": "r²SCAN, from the stresses under small strains with the atoms relaxed, at 0 K", "program": "dft", "known_error": "In our tests of r²SCAN on semiconductors and insulators without moments, the bulk modulus was typically 6% from the measured one (167 crystals), and the shear modulus 4%, mostly too high (57)."}, "notes": ["The values leave out spin–orbit coupling.", "The remaining notes are on the crystal's structure and ground state.", "The gap in r²SCAN is typically 20 to 30% too narrow, by our tests."], "caution": "Some of these results are doubtful; see the notes after them.", "structure": {"cell": {"a": 10.554, "b": 6.095, "c": 6.152, "beta": 125.24}, "sites": [["Ba", "4i", 0.2481, 0, 0.7441], ["La", "2a", 0, 0, 0], ["Sb", "2d", 0, 0.5, 0.5], ["O", "4i", 0.2721, 0, 0.2139], ["O", "8j", 0.0312, 0.2689, 0.3045]], "relaxed_in": "r²SCAN", "starting_structure": "a calculated one from the Materials Project"}, "values": {"bulk_modulus_GPa": null, "shear_modulus_GPa": null, "young_modulus_GPa": null, "poisson_ratio": null, "elastically_stable": null, "elastic_constants_GPa": null, "density_g_per_cm3": 6.49}, "ground_state": {"method": "r²SCAN", "program": "dft", "energy_above_hull_meV_per_atom": 0, "magnetic_order": "none"}, "notes_on_the_results": {"notes": ["A strain of about 1% moves atoms by up to 0.32 Å, too far for the stresses to be taken as linear in it, so there are no reliable elastic constants. The crystal is very soft along that motion, or unstable. Atoms of the site O2, counting that element's sites in the structure's order, move furthest, one of them roughly along [1−10], under the strain ε₁ = +0.7%, ε₃ = −0.7%, ε₄ = −1.2%, ε₅ = −0.5%, ε₆ = +0.9% (x along a and y in the plane of a and b).", "A linear fit to the stresses all the same gives, in GPa, C₁₁ = 181, C₁₂ = 82.6, C₁₃ = 123, C₂₂ = 191, C₂₃ = 97.2, C₃₃ = 174, C₄₄ = 40.4, C₅₅ = 71.7, C₆₆ = 24.7, C₁₅ = 13.5, C₂₅ = −17.1, C₃₅ = −9.9, C₄₆ = −14.9 (atoms relaxed under strains of about 1%, x along a and y in the plane of a and b). Hill's mean of those gives a bulk modulus of 128 GPa and a shear modulus of 37.5 GPa. These numbers may be far off, and don't count as results.", "The remaining notes are on the crystal's structure and ground state.", "The crystal's relaxation began in space group P2_1/c with 20 atoms in the primitive cell, and ended within 0.03 Å of the higher symmetry of space group C2/m."]}, "run_times": {"this_property": ["r²SCAN relaxation in a fixed cell for the elastic constants, 8 runs (10 atoms, 5×5×5 k-mesh): from 9 s (4 steps) to 19 s (6 steps) on 16 vCPUs (AMD EPYC), summing to 1.8 min."]}}